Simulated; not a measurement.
{"formula": "LaHfSbO6", "space_group": "P-31c", "property": "lattice thermal conductivity", "of": {"temperature_K": 600}, "method": {"name": "the phonons' Boltzmann equation with three-phonon, four-phonon and isotope scattering, and wave-like tunnelling between branches, on forces from r²SCAN", "program": "The DFT code, phono3py 4.13 and FourPhonon 1.3, with our own scripts for the force constants", "known_error": "In our test of r²SCAN near 300 K on 44 crystals that are bonded in three dimensions, it lay typically 13% above single crystals' measured values and 50% above polycrystals', and one in ten was off by a factor of 2."}, "notes": ["The crystal is taken as perfectly ordered, and any mixing of its elements on one kind of site, as in a solid solution, would usually lower the conductivity, and greatly if their masses differ widely.", "The conductivity is a mean over directions, for the perfect lattice as it is at 0 K, whether or not that survives to this temperature.", "The force constants were fitted to the forces in 78 randomly displaced supercells, with Born charges found by perturbation theory with r²SCAN.", "The strongest bonds set the cubic forces' share, which says little of a loosely held atom.", "The carriers' medians are weighted by the heat that each mode carries, and that of the free path needn't be the product of the other two. These medians follow whichever modes still carry the heat, so more scattering can raise them.", "Branches are counted from the lowest at each wavevector.", "The phonons' mesh has 405 wavevectors, and a listed mode's share of the heat is that of all its equivalent wavevectors together. The modes nearest Γ also stand for the longer waves that the mesh misses, so their shares, and those of the lowest frequencies, depend on the mesh.", "Tunnelling between branches is in the conductivity, and is left out of the shares of the heat and of the medians.", "Wavevectors q are in the reciprocal axes of the conventional cell.", "The values leave out spin–orbit coupling.", "The remaining notes are on the crystal's structure and ground state.", "The gap in r²SCAN is typically 20 to 30% too narrow, by our tests."], "caution": "Some of these results are doubtful; see the notes after them.", "structure": {"cell": {"a": 5.396, "c": 10.295}, "sites": [["La", "2b", 0, 0, 0], ["Hf", "2c", "1/3", "2/3", 0.25], ["Sb", "2d", "2/3", "1/3", 0.25], ["O", "12i", 0.0134, 0.3751, 0.6424]], "relaxed_in": "r²SCAN", "starting_structure": "a calculated one from the Alexandria database"}, "values": {"conductivity_W_per_m_K": 3.0, "conductivity_by_axis_W_per_m_K": {"a": 3.2, "b": 3.2, "c": 2.4}, "isotopically_pure_conductivity_W_per_m_K": 3.0, "conductivity_in_100_nm_grains_W_per_m_K": 2.4, "conductivity_by_axis_within_one_100_nm_grain_W_per_m_K": {"a": 2.6, "b": 2.6, "c": 2.0}, "frequency_below_which_heat_is_carried_in_100_nm_grains_cm-1": {"50%": 60, "90%": 243}, "percent_of_heat_by_the_lowest_three_branches_in_100_nm_grains": 57, "lattice_thermal_diffusivity_mm2_per_s": 1.1, "isochoric_heat_capacity_MJ_per_m3_K": 2.67, "heat_carriers": {"median_free_path_nm": 13, "median_speed_km_per_s": 2.6, "median_lifetime_ps": 4.7, "percent_of_heat_capacity_that_carries_half_the_heat": 1.1}, "frequency_below_which_heat_is_carried_cm-1": {"50%": 56, "90%": 171}, "percent_of_heat_by_frequency_cm-1": {"0 to 50": 46, "50 to 100": 35, "100 to 150": 6, "150 to 200": 4, "200 to 250": 1, "250 to 300": 2, "300 to 350": 2, "over 350": 4}, "percent_of_heat_by_branch": {"1": 22, "2": 18, "3": 24, "4": 6, "5": 7, "6": 4, "7 to 54": 20}, "modes_that_carry_the_most_heat": [{"branch": 3, "at": "q = (1/9, 0, 0)", "equivalent_wavevectors": 6, "frequency_cm-1": 49, "speed_km_per_s": 6.0, "lifetime_ps": 15, "percent_of_heat": 9.8}, {"branch": 1, "at": "q = (1/9, 0, 1/5)", "equivalent_wavevectors": 12, "frequency_cm-1": 27, "speed_km_per_s": 2.6, "lifetime_ps": 27, "percent_of_heat": 5.3}, {"branch": 3, "at": "q = (1/9, 0, 1/5)", "equivalent_wavevectors": 12, "frequency_cm-1": 57, "speed_km_per_s": 5.4, "lifetime_ps": 5.5, "percent_of_heat": 4.7}, {"branch": 2, "at": "q = (1/9, 0, 1/5)", "equivalent_wavevectors": 12, "frequency_cm-1": 29, "speed_km_per_s": 3.2, "lifetime_ps": 13, "percent_of_heat": 3.8}, {"branch": 3, "at": "q = (0, 0, 1/5)", "equivalent_wavevectors": 2, "frequency_cm-1": 30, "speed_km_per_s": 4.5, "lifetime_ps": 27, "percent_of_heat": 2.7}, {"branch": 2, "at": "q = (1/9, 0, 0)", "equivalent_wavevectors": 6, "frequency_cm-1": 27, "speed_km_per_s": 3.4, "lifetime_ps": 13, "percent_of_heat": 2.6}, {"branch": 1, "at": "q = (1/9, 0, 0)", "equivalent_wavevectors": 6, "frequency_cm-1": 19, "speed_km_per_s": 2.2, "lifetime_ps": 27, "percent_of_heat": 2.4}, {"branch": 5, "at": "q = (1/9, 1/9, 0)", "equivalent_wavevectors": 6, "frequency_cm-1": 82, "speed_km_per_s": 5.4, "lifetime_ps": 4.1, "percent_of_heat": 1.6}], "heat_capacity_weighted_anharmonic_linewidth_percent_of_frequency": 3.1, "cubic_forces_at_classical_thermal_displacements_percent_of_harmonic": 20, "four_phonon_percent_of_heat_carrying_phonons_scattering": 8, "tunnelling_percent_of_conductivity": 14}, "ground_state": {"method": "r²SCAN", "program": "dft", "energy_above_hull_meV_per_atom": 36, "magnetic_order": "none"}, "notes_on_the_results": {"notes": ["The conductivity would be 8% higher without four-phonon scattering, and unchanged in the relaxation-time approximation.", "Our own correction for the longest sound waves, which phono3py's mesh samples poorly, gives 12% of the conductivity.", "The grains' walls are taken to scatter every phonon. The conductivity in grains includes 0.43 W/(m K) of tunnelling, which was calculated again with the walls' scattering added to the modes' widths. The values by axis within one grain include tunnelling.", "Tunnelling isn't calculated again for the mean values without four-phonon scattering and with one isotope of each element, but is held at 0.43 W/(m K).", "By the fitted force constants, the lowest optical mode at Γ is 75 cm⁻¹, moving the atoms mostly perpendicular to c, with 49% of its kinetic energy on Hf, 29% on Sb and 22% on O; and the lowest mode of the waves that double the cell, at M, is 18 cm⁻¹, with 48% of its kinetic energy on La, 34% on Hf and 10% on O. Under 40 cm⁻¹ the fit can be off by tens of cm⁻¹, and can hide a weak instability. A mode can be low because its atoms are heavy, so these shares needn't show which atom is held most loosely.", "A separate calculation of its harmonic spectrum, by frozen waves, found no imaginary mode at its own wavevectors."]}, "run_times": {"this_property": ["Drawing of randomly displaced supercells: 2 s on 4 vCPUs (Intel Xeon).", "r²SCAN single point, 76 runs: from 5 s (54 atoms, 2×2×2 k-mesh) to 33 s (90 atoms, 6 k-points) on 16 vCPUs, summing to 16 min.", "r²SCAN single point, 6 runs (54 atoms, 6 k-points): 20 to 35 s each on 4 vCPUs (Intel Xeon), summing to 2.7 min.", "r²SCAN DFPT permittivity and Born charges with their ground state (18 atoms, 48 k-points, further k-points of its own for the field's response): 10 s on 16 vCPUs (AMD EPYC).", "phono3py and FourPhonon, phonon Boltzmann transport with three-phonon scattering and randomly sampled four-phonon processes, after a fit of force constants to given forces (18 atoms, 405 three-phonon q-points): 5.7 min on 16 vCPUs (AMD EPYC).", "Together these used 6.1 vCPU-hours."]}}